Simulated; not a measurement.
{"formula": "Al4SbAs3", "space_group": "P-43m", "property": "Seebeck coefficient against doping and temperature", "of": {"carriers": "holes"}, "method": {"name": "Boltzmann equation at a constant relaxation time, on HSE06's bands with spin–orbit coupling, as our own script fitted them to its levels and r²SCAN's", "program": "The DFT code and BoltzTraP2 26.3.1", "known_error": "In our tests on 16 doped crystals with gaps under 1 eV in r²SCAN, it missed 66 measured coefficients by 20 μV/K in the median, and nine in ten by under 70."}, "notes": ["BoltzTraP2 interpolated the bands from 95 k-points that symmetry leaves distinct, and misses further points near the edges by about 1 meV.", "Each mass is that of one parabolic band with as many holes and the same conductivity or Seebeck coefficient.", "While one sign of carrier conducts, the coefficient depends on how the relaxation time changes with energy, and not on its length. The second set of values has scattering in proportion to the density of states, which in doped crystals missed measurements by more, nearly always falling short, and sometimes had the wrong sign.", "Doping only moves the Fermi level in the static crystal's bands, which is crude at 10²¹ per cm³. Phonon drag and polarons are left out, and whether the crystal can be so doped or so heated isn't calculated.", "The remaining notes are on the crystal's structure and ground state.", "Without spin–orbit coupling, a narrow gap in r²SCAN+rVV10 of a compound of Sb, Te, Hg or Tl can be too wide as well as too narrow.", "With spin–orbit coupling a gap in r²SCAN+rVV10 is usually too narrow, so it needn't be nearer the real one than the gap without."], "caution": "Some of these results are doubtful; see the notes after them.", "values": {"net_doping_per_cm3": [1e+18, 1e+19, 1e+20, 1e+21], "seebeck_coefficient_microvolt_per_K": {"300 K": [465, 272, 112, 41], "600 K": [574, 378, 197, 81], "900 K": [644, 448, 260, 118]}, "seebeck_coefficient_with_scattering_by_density_of_states_microvolt_per_K": {"300 K": [402, 212, 64, 16], "600 K": [500, 304, 127, 32], "900 K": [552, 364, 178, 51]}, "conductivity_over_relaxation_time_1e18_per_ohm_m_s": {"300 K": [0.057, 0.56, 5.2, 43], "600 K": [0.052, 0.51, 4.9, 43], "900 K": [0.048, 0.48, 4.7, 42]}, "undoped_seebeck_coefficient_microvolt_per_K": {"600 K": -385, "900 K": -228}, "undoped_seebeck_coefficient_with_scattering_by_density_of_states_microvolt_per_K": {"600 K": -945, "900 K": -645}, "undoped_conductivity_over_relaxation_time_1e18_per_ohm_m_s": {"600 K": 2.8e-05, "900 K": 0.0026}, "undoped_carriers_of_each_sign_per_cm3": {"600 K": 170000000000000.0, "900 K": 1.7e+16}, "fermi_level_below_the_valence_band_top_eV": {"300 K": [-0.07, -0.01, 0.09, 0.33], "600 K": [-0.21, -0.09, 0.05, 0.31], "900 K": [-0.37, -0.19, 0.0, 0.29]}, "conductivity_mass_in_electron_masses": {"300 K": [0.5, 0.5, 0.54, 0.66], "600 K": [0.55, 0.55, 0.57, 0.66], "900 K": [0.59, 0.59, 0.6, 0.67]}, "seebeck_mass_in_electron_masses": {"300 K": [0.8, 0.81, 0.89, 1.4], "600 K": [0.93, 0.94, 1.0, 1.4], "900 K": [1.1, 1.1, 1.1, 1.5]}, "highest_power_factor_over_relaxation_time_1e10_W_per_m_K2_s": {"300 K": 7.1, "600 K": 28, "900 K": 58}, "doping_at_that_power_factor_per_cm3": {"300 K": 1e+21, "600 K": 1e+21, "900 K": 1e+21}, "seebeck_coefficient_at_that_power_factor_microvolt_per_K": {"300 K": 41, "600 K": 81, "900 K": 118}, "with_a_coefficient_of_at_least_100_microvolt_per_K": {"highest_power_factor_over_relaxation_time_1e10_W_per_m_K2_s": {"300 K": 6.6, "600 K": 26}, "doping_at_that_power_factor_per_cm3": {"300 K": 1e+20, "600 K": 6e+20}, "seebeck_coefficient_at_that_power_factor_microvolt_per_K": {"300 K": 101, "600 K": 100}}, "gap_of_these_bands_eV": 1.21}, "structure": {"cell": {"a": 5.79}, "sites": [["Al", "4e", 0.2591, 0.2591, 0.2591], ["Sb", "1a", 0, 0, 0], ["As", "3c", 0, 0.5, 0.5]], "relaxed_in": "r²SCAN+rVV10", "starting_structure": "an ordered model of a disordered alloy, made by putting other elements into a structure from the Materials Project or the Crystallography Open Database and relaxing it with the learned potential PET-OMat"}, "ground_state": {"method": "r²SCAN+rVV10", "program": "dft", "energy_above_hull_meV_per_atom": 30, "magnetic_order": "none"}, "notes_on_the_results": {"notes": ["The bands are r²SCAN's, corrected by a fit to HSE06's own levels at 44 k-points. Near the edges the fit misses a point that is left out of it by about 1 meV, on average.", "The bands have a gap of 1.21 eV, against a gap of 0.96 eV in r²SCAN with spin–orbit coupling.", "Within 0.3 eV of their top, the valence bands have maxima at Γ (one valley, shared by 2 bands).", "The undoped values hang on the gap, and the coefficient above all on the assumption that electrons and holes have the same relaxation time. At 600 and 900 K they hold only for a perfect crystal, since a real one's defects can outnumber so few carriers. At 600 K the coefficient can be tens of μV/K off, since the sums count no state over 18 kT from the Fermi level. At 300 K the gap is too wide for the sums to give them.", "The highest power factor is sought among the dopings of 10¹⁷ to 10²¹ per cm³ that give the coefficient the carriers' own sign, and leave the Fermi level within 0.5 eV of the gap. At 300, 600 and 900 K it is still rising at one of those limits. At 300 and 600 K its coefficient is under 100 μV/K in size, so the carriers' own conduction of heat would leave a poor thermoelectric."]}, "run_times": {"this_property": ["r²SCAN single point, 2 runs (8 atoms): 7 s (54 k-points) and 8 s (256 k-points) on 4 vCPUs (AMD EPYC).", "r²SCAN single point with band energies, 2 runs (8 atoms, 54 k-points): 5 s (bands at 2 k-points) and 8 s (bands at 19 k-points) on 4 vCPUs (AMD EPYC).", "r²SCAN+SOC single point with band energies, 3 runs (8 atoms, 54 k-points): from 12 s (bands at 6 k-points) to 18 s (bands at 19 k-points) on 4 vCPUs (AMD EPYC), summing to 43 s.", "r²SCAN+SOC single point with band energies, 2 runs (8 atoms, 54 k-points): 13 s (bands at 59 k-points) and 18 s (bands at 43 k-points) on 16 vCPUs (AMD EPYC).", "Gaussian-process model of a hybrid's correction to the bands, 3 runs: 1 to 2 s each on 4 vCPUs (AMD EPYC), summing to 4 s.", "HSE06+SOC single point with band energies, 2 runs (8 atoms, 32 k-points, light settings): 93 s (bands at 17 k-points) and 2.7 min (bands at 21 k-points) on 16 vCPUs (AMD EPYC).", "BoltzTraP2, band interpolation and Boltzmann transport (8 atoms, 12 bands, 95 irreducible k-points): 9 s on 4 vCPUs (AMD EPYC).", "BoltzTraP2, band interpolation and search for valleys (8 atoms, 12 bands, 95 irreducible k-points): 8 s on 4 vCPUs (AMD EPYC).", "Together these used 82 vCPU-minutes."]}}